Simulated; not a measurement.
{"fragment": "Al(dmap)", "formula": "AlC5H12NO", "covered_by": "O*, 16 in the cell, or 10.9 a nm²", "abbreviations": {"dmap": "1-dimethylamino-2-propoxide, C5H12NO"}, "face": "θ-CuAl₂(001)", "about": "Part of a network of reactions for the thermal atomic layer deposition of CuAl2 on itself. The slab was cut from the crystal at rev-vdW-DF2's lattice (a = 6.044, c = 4.870 Å), and is 7.1 Å thick, with its lowest 55% of atoms held and Al outermost. In rev-vdW-DF2 it had the lowest surface energy of 29 endings of 9 low-index faces that aren't polar, each in its smallest cell, at chemical potentials midway between those of the film's equilibria with its two neighbouring solids. In rev-vdW-DF2's tests of this slab with Cl, CO and an adatom, a finer k-mesh than the energies' moved an energy of adsorption by up to 0.07 eV (5.8%), a wider cell (where the site was the same) by 0.02 eV (1.8%), and more held layers by 0.10 eV (8.0%), where the percentages are of those energies' mean size. The film is taken to be this form of the crystal, though it may grow in another, or be amorphous.", "method": "Plane-wave PAW DFT in our DFT code. rev-vdW-DF2 made the structures and vibrations, from starts that learned potentials proposed, and r²SCAN+rVV10, optB88-vdW and RPBE are single points on those structures. optB88-vdW is close kin to rev-vdW-DF2, so their agreement shows little. RPBE has no dispersion, so it binds large fragments too weakly, to the slab and to each other. A star marks what is adsorbed. Energies are electronic, with no zero-point energy unless they say so. PET-MAD ran with D3 dispersion. The slab is Al64Cu24, with its lowest 48 atoms held, in a cell of 1.46 nm² by 25 Å, with a dipole correction. Its k-mesh is 3×3 for structures and 3×3 for energies, which are extrapolated from a Gaussian smearing of 0.2 eV. Each energy had a search for lower electronic states. rev-vdW-DF2's also tested for a magnet, and the other methods have spin only where it found one. In a bond or a structure the slab's atoms are marked (s) and the layer's (l), and z is from the slab's highest atom under the layer alone. Atoms count as bonded within 1.22 times the sum of their covalent radii plus 0.1 Å, and hollows of different stacking aren't told apart. Wavenumbers are with the slab held still, so by the reduced mass the stretch of a bond to one of its atoms is too low, by up to about half where that atom is much the lighter. The layer is held still too, so the stretch of a heavy atom's bond to one of its light atoms can be several times too low. The layer's copies are spectators, and whatever the equation names is added to them. Every structure has that same count, which stay whole on the slab but are arranged anew, and its energy is taken against the layer alone, as its own search arranged it, which needn't be the lowest way. What is added can squeeze the spectators into the rest of a small cell, which can cost more than on a wide face at this coverage. Only a metal atom that is added, bare or in a complex, may bond to spectators, and not if one of its ligands is their like. Any other bond to one counts as another species, and so as another step. Whether such a layer would form, or last at a process's temperature, isn't tested here.", "the_layer_alone_in_rev-vdW-DF2": {"copies_by_their_bonds": {"O to 3 Al": 11, "O to 2 Al": 4, "O to 2 Al and 1 Cu": 1}, "it_rebuilds_the_face": "It moves atoms of the slab by up to about 1.8 Å."}, "known_errors": ["Against 9 binding energies of H, O and small molecules on Ru, Rh and Ir, derived from measurements, the mean absolute error was 0.33 eV (29% of the mean size) in rev-vdW-DF2, 0.49 (43%) in r²SCAN+rVV10, 0.33 (29%) in optB88-vdW and 0.29 (25%) in RPBE. In rev-vdW-DF2, all of them were too strong. RPBE's error is mostly that of NH₃ and two alkanes, which it binds too weakly or not at all. In rev-vdW-DF2, 7 differences between them of over 0.2 eV (0.61 on average) were 25% off, and 100% had the right sign. So rev-vdW-DF2 missed our pass mark (0.2 eV and 25%, with differences under 50% off and 85% right in sign). Trends between faces are barely tested. No measured case had a halogen, a precursor or a large ligand, or was on Mo or a compound.", "In all 26 whole reactions that were checked against tabulated enthalpies (of metal halides, carbonyls and RuO₄), all four methods put the way from the gaseous precursor to the film too far uphill, by a mean 1.6 to 1.9 eV a molecule (47% to 57% of the mean size). Their spread doesn't show this error, and how it's shared among the steps is unknown.", "That check is of clean faces. Among spectators only two values were checked, water's binding among O on Ru and CO's barrier to burning among O on Rh (with 0.44 of a layer, against the measured 0.5), and the mean absolute error was 0.18 eV (20% of the mean size) in rev-vdW-DF2, 0.33 (37%) in r²SCAN+rVV10, 0.18 (21%) in optB88-vdW and 0.27 (30%) in RPBE. These are too few for a pass.", "A lower arrangement may exist. A fragment that is no step's reactant has seldom had such a start.", "Of 161 random states and tops on covered faces, a search twice as long from another seed found one lower by over 0.1 eV for 29 (18%), by 1.12 eV at most, and only a higher one for 25. It found one for 1 of the 2 that had none.", "In 14 random cases with no spin in the narrower cells, VASP's r²SCAN+rVV10 gave the saddles' heights over their two ends within 0.008 eV of this program's on average (1.0% of their mean size), and 0.04 eV at worst."], "search": "The learned potential PET-MAD relaxed 64 starts, and then 32 changes to the lowest. Some were set aside, as two spectators came within bonding distance (2 starts); one of the slab's atoms left its site (1 start); it bonded to a spectator (1 start). Another learned potential relaxed the lowest again. DFT relaxed 3 of the proposed structures.", "reaction": "Al(solid) + 5 CH4(g) + H2O(g) + NH3(g) → Al(dmap)* + 6.5 H2(g)", "its_energy_eV": {"covered": {"rev-vdW-DF2": 0.53, "r²SCAN+rVV10": 0.73, "optB88-vdW": 0.29, "RPBE": 3.22, "range": "2.93 eV, 246% of their mean size (0.44 eV without RPBE)", "signs": "agree"}, "clean": {"rev-vdW-DF2": 2.37, "r²SCAN+rVV10": 2.83, "optB88-vdW": 2.12, "RPBE": 4.56}}, "rise_from_the_clean_face_eV": {"rev-vdW-DF2": -1.84, "r²SCAN+rVV10": -2.09, "optB88-vdW": -1.83, "RPBE": -1.33, "range": "0.76 eV, 43% of their mean size (0.26 eV without RPBE)", "signs": "agree"}, "in_rev-vdW-DF2": {"bonded": "Al to 2 Al; O to 1 Al; Al to a spectator's O (×3)", "bonded_on_the_clean_face": "Al to 4 Al and 1 Cu; O to 1 Al", "bonds_to_the_slab_Å": {"Al1–Al(s)": [2.63, 2.83], "O8–Al(s)": [1.93]}, "own_bonds_Å": {"C2–C6": 1.52, "Al1–O8": 1.86, "C6–O8": 1.43, "C6–C9": 1.53, "Al1–N12": 2.07, "C9–N12": 1.5, "N12–C13": 1.49, "N12–C17": 1.49}, "bader_charge_e": 1.69, "bader_charges_e": {"Al1": 2.5, "C2": 0.02, "C6": 0.5, "O8": -1.38, "C9": 0.28, "N12": -1.1, "C13": 0.29, "C17": 0.28}, "work_function_eV": {"the_layer_alone": 4.63, "with_it": 2.97}, "to_the_nearest_spectators_Å": ["Al1–O(l) 1.82", "Al1–O(l) 1.84", "Al1–O(l) 1.89"], "structure_Å": "Al1 0.00 0.00 0.66; C2 -2.27 -2.54 3.01; H3 -2.64 -3.29 2.30; H4 -2.02 -3.06 3.95; H5 -3.07 -1.82 3.20; C6 -1.04 -1.84 2.46; H7 -0.26 -2.58 2.24; O8 -1.36 -1.12 1.27; C9 -0.51 -0.75 3.40; H10 -1.36 -0.10 3.67; H11 -0.07 -1.16 4.32; N12 0.49 0.10 2.67; C13 0.47 1.49 3.18; H14 -0.52 1.94 2.99; H15 1.23 2.08 2.65; H16 0.67 1.50 4.26; C17 1.86 -0.46 2.84; H18 2.56 0.10 2.21; H19 2.16 -0.39 3.90; H20 1.87 -1.51 2.52; Al(s) 2.02 0.24 -1.01; Al(s) -2.02 -1.62 -0.47; O(l) 1.18 -1.17 -0.07; O(l) 1.09 1.39 0.14; O(l) -1.31 0.23 -0.67"}, "doubts": ["Some of these results are doubtful; see the notes after them."], "notes_on_the_results": {"doubts": ["Al(dmap)*, with the layer, moves an atom of the slab by about 1.75 Å, so it doesn't simply lie on the face as that was cut."]}, "run_times": ["a search for a fragment's layers with the learned potential PET-MAD (120 atoms): 2,505 s on 16 vCPUs (AMD EPYC).", "anneals by molecular dynamics, and relaxations with a learned potential, and not DFT (104 atoms): 102 s on one shared H100.", "relaxations with a learned potential, and not DFT, 2 runs (104 to 124 atoms): 1 to 2 s each on one shared H100.", "rev-vdW-DF2 relaxation of a slab in our DFT code, 8 runs (104 to 124 atoms): 111 to 378 s each on 16 vCPUs (AMD EPYC, Intel Xeon).", "rev-vdW-DF2 single point on a slab in our DFT code, with a search for lower electronic states, 6 runs (104 to 124 atoms): 46 to 1,426 s each on 16 vCPUs (AMD EPYC, Intel Xeon).", "a search for a fragment's poses with the learned potential PET-MAD (108 atoms): 907 s on 16 vCPUs (AMD EPYC).", "a search for a fragment's poses among spectators with the learned potential PET-MAD (124 atoms): 1,659 s on 16 vCPUs (Intel Xeon).", "r²SCAN+rVV10 single point on a slab in our DFT code, with a search for lower electronic states, 3 runs (104 to 124 atoms): 159 to 354 s each on 16 vCPUs (AMD EPYC, Intel Xeon).", "optB88-vdW single point on a slab in our DFT code, with a search for lower electronic states, 3 runs (104 to 124 atoms): 53 to 204 s each on 16 vCPUs (AMD EPYC, Intel Xeon).", "RPBE single point on a slab in our DFT code, with a search for lower electronic states, 3 runs (104 to 124 atoms): 34 to 114 s each on 16 vCPUs (AMD EPYC, Intel Xeon).", "rev-vdW-DF2 force constants of an adsorbate by finite differences in our DFT code, 4 runs (124 atoms): 1,159 to 1,819 s each on 16 vCPUs (AMD EPYC, Intel Xeon)."]}